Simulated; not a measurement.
{"formula": "YAuO2", "space_group": "R-3m", "property": "large polarons", "method": {"name": "r²SCAN, by Fröhlich's model and Feynman's solution of it, from the band masses, the Born charges and the vibrations at Γ", "program": "dft", "known_error": "In our tests on six simple semiconductors and halides, the electrons' coupling lay within 20% of the value that follows from measurements in five (listed by Devreese, arXiv:cond-mat/0004497) and was half of it in CuCl (whose measured phonon we took from memory), and holes, edges of d or f bands and compounds of Pb, Bi or Po weren't tested."}, "notes": ["Spin–orbit coupling is left out. Where an edge is made of the levels of Au, other than s levels, it can change that carrier's mass severalfold, and the other values change with the mass.", "Masses are in electron masses, at the polar phonons' energy from each band edge, and α is the Fröhlich coupling. The model leaves out short-range forces, which can trap a carrier whatever its α.", "Here k is in the reciprocal vectors of the cell that is given.", "The remaining notes are on the crystal's structure and ground state.", "In our tests on compounds of Rh, Ir, Pd, Pt or Au with oxygen or a halogen, the gap in r²SCAN was typically 30 to 50% narrower than HSE06's, which may itself be too wide.", "With spin–orbit coupling a gap in r²SCAN is usually too narrow, so it needn't be nearer the real one than the gap without."], "values": {"electron_frohlich_coupling": 1.26, "electron_polaron_binding_meV": 65, "electron_polaron_mass_m_e": 0.57, "hole_frohlich_coupling": 1.98, "hole_polaron_binding_meV": 102, "hole_polaron_mass_m_e": null, "mean_longitudinal_polar_phonon_meV": 50}, "structure": {"cell": {"a": 3.556, "c": 18.08}, "sites": [["Y", "3a", 0, 0, 0], ["Au", "3b", 0, 0, 0.5], ["O", "6c", 0, 0, 0.3883]], "relaxed_in": "r²SCAN", "starting_structure": "a calculated one from the Alexandria database"}, "ground_state": {"method": "r²SCAN", "program": "dft", "energy_above_hull_meV_per_atom": 60, "magnetic_order": "none"}, "notes_on_the_results": {"notes": ["ε∞ is 5.12 and ε₀ is 11.1, and 1/ε∞ − 1/ε₀, as a mean over directions, is 0.106. The longitudinal polar modes that screen most lie between 24 and 80 meV. One mean stands for them only roughly.", "Electrons, at the zone-boundary point k = (0.5, 0, 0.5): the conductivity mass is 0.43, and α uses ⟨√m⟩² = 0.49. Summed over the polar modes, α is 1.26, and with a mean phonon of 51 meV the length √(ħ/2mω) is 12.4 Å. The polaron is bound by 65.0 meV, and its mass is 0.57. With the band's anisotropy, the coupling adds to the polaron's mass, to first order, as α = 1.51 would in a round band. By direction and band, the masses run from about 0.21 to 1.1 or more, so one mass stands for them only roughly.", "Holes, at the zone-boundary point k = (0.5, 0, 0.5): the conductivity mass is 0.75, and α uses ⟨√m⟩² = 1.2. Summed over the polar modes, α is 1.98, and with a mean phonon of 50 meV the length √(ħ/2mω) is 7.9 Å. The polaron is bound by 102 meV, and its mass is 1.5. With the band's anisotropy, the coupling adds to the polaron's mass, to first order, as α = 3.39 would in a round band. By direction and band, the masses run from about 0.22 to 13 or more, so one mass stands for them only roughly. The band is no ellipsoid, and by a rough estimate its warping could change the polaron's mass by over a fifth. So the polaron's mass counts as no value. Another valley at the zone-boundary point k = (0, 0.5, 1), 0.07 eV further from the gap, is left out. By another interpolation of the bands, summed over the whole zone with any other valleys, the conductivity mass is about 0.90 instead.", "Each band within 0.12 eV of an edge is calculated out to 0.4 Å⁻¹ from it, and interpolated smoothly between the calculated directions. The conductivity mass is from the carriers' mean squared speed in those bands, by Boltzmann's weights. Their kT is set to two fifths of the phonons' energy, so that a parabolic band's current would be carried at that energy.", "For the coupling and the range of masses, a band is taken as a parabola in each direction, which understates α and the polaron's mass where it flattens further out. Where it doesn't reach the phonons' energy, the parabola is fitted where it comes nearest to that, and is rough. In the coupling, a split-off band counts by its Boltzmann factor at 300 K, or is left out if it's over 0.04 eV away and flat in some direction. A polaron's mass is the conductivity mass times the factor that Feynman's whole solution gives for the ellipsoid that best fits its band."]}, "run_times": {"this_property": ["r²SCAN DFPT Γ-point phonons, permittivity and Born charges with their ground state (4 atoms, 196 k-points, further k-points of its own for the field's response): 51 s on 4 vCPUs (Intel Xeon).", "r²SCAN single point with band energies, 4 runs (4 atoms, 196 k-points): from 5 s (bands at 98 k-points) to 6 s (bands at 50 k-points) on 4 vCPUs (AMD EPYC), summing to 21 s.", "r²SCAN single point with band energies, 10 runs (4 atoms, 196 k-points): from 3 s to 20 s (both of those: bands at 30 k-points) on 4 vCPUs (Intel Xeon), summing to 78 s.", "Together these used 10 vCPU-minutes."]}}